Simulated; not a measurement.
{"step": "(CH3)2NNH2* → N(CH3)2* + NH2*", "face": "Ir(111)", "about": "Part of a network of reactions for the thermal atomic layer deposition of Ir on itself. The slab was cut from the crystal at rev-vdW-DF2's lattice (a = 3.859 Å), and is 11.1 Å thick, with its lowest 67% of atoms held. In rev-vdW-DF2's tests of this slab with Cl, CO and an adatom, a finer k-mesh than the energies' moved an energy of adsorption by up to 0.02 eV (1.0%), a wider cell (where the site was the same) by 0.05 eV (2.3%), and more held layers by 0.06 eV (2.9%), where the percentages are of those energies' mean size.", "method": "Plane-wave PAW DFT in our DFT code. rev-vdW-DF2 made the structures and vibrations, from starts that learned potentials proposed, and r²SCAN+rVV10, optB88-vdW and RPBE are single points on those structures. optB88-vdW is close kin to rev-vdW-DF2, so their agreement shows little, and RPBE has no dispersion, so it binds large fragments too weakly. A star marks what is adsorbed. Each fragment is alone in its cell on a clean face, where a film that grows is crowded and rough. Energies are electronic, with no zero-point energy unless they say so. The slab is Ir96, with its lowest 64 atoms held, in a cell of 1.03 nm² by 27.5 Å, with a dipole correction. Its k-mesh is 2×2 shifted for structures and 3×3 shifted for energies, which are extrapolated from a Gaussian smearing of 0.2 eV. Each energy had a search for lower electronic states. rev-vdW-DF2's also tested for a magnet, and the other methods have spin only where it found one. Wavenumbers are with the slab held still, so by the reduced mass the stretch of a bond to one of its atoms is too low, by up to about half where that atom is much the lighter. Reactants and products are each at their lowest found, and apart, from runs that aren't among those timed here. Free molecules and solids were relaxed in rev-vdW-DF2 too, in cells and meshes of their own, and each method has one cutoff for them and the slab. Atoms count as bonded within 1.22 times the sum of their covalent radii plus 0.1 Å, and hollows of different stacking aren't told apart.", "search": "The learned potential PET-MAD began 18 scans and 40 guesses with the bonds half made, and refined the lowest, which it also tried at 24 other places. Another learned potential climbed from 32 copies of the lowest tops. DFT tried 1 of the lowest paths, and a lower one may exist. Moves between sites and conformers are taken to be faster than the step. One calculator jumped between all these structures, which is the likely cause of any warning on its trajectory's energy.", "known_errors": ["Against 15 barriers of small molecules on Ru, Rh, Ir and NiAl, derived from measurements (three are those of functionals that match molecular beams, one of them RPBE), the mean absolute error was 0.41 eV (46% of the mean size) in rev-vdW-DF2, 0.50 (55%) in r²SCAN+rVV10, 0.35 (39%) in optB88-vdW and 0.16 (18%) in RPBE. On average rev-vdW-DF2 put the 7 from the gas 0.56 eV (77%) too low, the 5 splittings on the surface 0.29 eV (31%) too low and the 3 recombinations 0.28 eV (22%) too high. In rev-vdW-DF2, 29 differences between them of over 0.2 eV (0.87 on average) were 58% off, and 86% had the right sign. So rev-vdW-DF2 missed our pass mark (0.2 eV and 25%, with differences under 50% off and 85% right in sign). RPBE met it. Trends between faces are barely tested. No measured case had a halogen, a precursor or a large ligand, or was on Mo or a silicide.", "A random 162 steps were searched again on PET-MAD alone, about three times as hard and from another seed. In rev-vdW-DF2 its top was over 0.1 eV lower (about 14% of a typical barrier) in 24, and that much higher in 11. Only 10 of the lower ones were converged saddles that lead to the products, and those were at most 0.5 eV lower.", "As a test of the program alone, VASP made r²SCAN+rVV10 single points on the same structures for 1099 steps of smaller fragments without spin. Its barriers differed from our DFT code's by a mean 0.004 eV (0.6% of their mean size), and by at most 0.03."], "outcome": "The top is a saddle that was converged on DFT's forces, with a negative curvature along its mode. DFT relaxations from its two sides gave the structures before and after it. Those could stop at 0.05 eV/Å, so either may be a shelf and no true minimum.", "top_above_the_reactants_eV": {"rev-vdW-DF2": 0.2, "r²SCAN+rVV10": 0.29, "optB88-vdW": 0.17, "RPBE": 0.2, "range": "0.12 eV, 56% of their mean size (0.12 eV without RPBE)"}, "top_above_the_free_molecule_eV": {"rev-vdW-DF2": -1.65, "r²SCAN+rVV10": -1.91, "optB88-vdW": -1.66, "RPBE": -0.27, "range": "1.64 eV, 119% of their mean size (0.26 eV without RPBE)", "signs": "agree"}, "reaction_energy_eV": {"rev-vdW-DF2": -0.88, "r²SCAN+rVV10": -0.96, "optB88-vdW": -0.86, "RPBE": -0.81, "range": "0.15 eV, 17% of their mean size (0.10 eV without RPBE)", "signs": "agree"}, "rates": {"about": "By transition-state theory, at kT/h over the highest in free energy of the top and the two sides, with no tunnelling, diffusion or count of equivalent paths. Where two fragments meet, a constant is per site, and is to be multiplied by both coverages. The adsorbate's atoms vibrate harmonically on a rigid slab, with imaginary modes and those under 50 cm⁻¹ raised to that, which understates the entropy of what is loosely bound.", "°C": [200, 300, 400], "forward": {"rev-vdW-DF2_zero_point_change_to_the_top_eV": -0.09, "rev-vdW-DF2_prefactor_over_the_top_at_300_°C_per_s": "6.1e+12", "log10_rate_constant_per_s": {"rev-vdW-DF2": [11.5, 11.8, 12.0], "r²SCAN+rVV10": [10.6, 11.0, 11.3], "optB88-vdW": [11.9, 12.1, 12.2], "RPBE": [11.5, 11.8, 12.0], "range": [1.3, 1.1, 0.9], "range_without_RPBE": [1.3, 1.1, 0.9]}}, "backward": {"rev-vdW-DF2_zero_point_change_to_the_top_eV": 0.01, "rev-vdW-DF2_prefactor_over_the_top_at_300_°C_per_s": "8.0e+12", "log10_rate_constant_per_s": {"rev-vdW-DF2": [1.2, 3.3, 4.7], "r²SCAN+rVV10": [-0.5, 1.9, 3.5], "optB88-vdW": [1.8, 3.8, 5.1], "RPBE": [2.1, 4.0, 5.3], "range": [2.6, 2.1, 1.8], "range_without_RPBE": [2.3, 1.9, 1.6]}}, "from_the_gas": {"about": "Of an ideal gas that is trapped at every collision, and then either leaves or takes this step, on 15 sites a nm².", "collisions_per_site_and_s_at_10_Pa": [10000.0, 9500.0, 8700.0], "log10_chance_per_collision": {"rev-vdW-DF2": [0.0, 0.0, 0.0], "r²SCAN+rVV10": [0.0, 0.0, 0.0], "optB88-vdW": [0.0, 0.0, 0.0], "RPBE": [-2.7, -3.1, -3.3], "range": [2.7, 3.1, 3.3], "range_without_RPBE": [0.0, 0.0, 0.0]}}}, "in_rev-vdW-DF2": {"apart": {"(CH3)2NNH2*": "N to 1 Ir (×2)", "N(CH3)2*": "N to 2 Ir", "NH2*": "N to 2 Ir"}, "along_the_path": {"before": {"eV_against_the_top_on_the_structures_mesh": -0.21, "parting_N5–N10_Å": 1.51, "bonded": "N to 1 Ir (×2)"}, "top": {"eV_against_the_top_on_the_structures_mesh": 0.0, "parting_N5–N10_Å": 1.9, "bonded": "N to 1 Ir (×2)"}, "after": {"eV_against_the_top_on_the_structures_mesh": -0.21, "parting_N5–N10_Å": 3.08, "bonded": "N to 1 Ir (×2)"}}, "at_the_top": {"bonds_to_the_slab_Å": {"N5–Ir(s)": [2.07], "N10–Ir(s)": [2.0]}, "own_bonds_Å": {"C1–N5": 1.47, "N5–C6": 1.47}, "bader_charge_e": 0.08, "bader_charges_e": {"C1": 0.29, "N5": -0.72, "C6": 0.29, "N10": -0.76}, "work_function_eV": {"clean": 5.75, "with_it": 4.1}, "d_band_centre_of_the_bonded_atoms_when_clean_eV": -2.13, "largest_move_of_a_slab_atom_Å": 0.15, "wavenumbers_cm-1": "268i 85 124 157 239 248 289 305 330 373 502 539 643 844 871 901 986 1055 1106 1136 1179 1365 1384 1396 1406 1416 1423 1449 2882 2885 2955 2958 2974 2978 3306 3421", "structure_Å": "C1 0.00 0.00 2.95; H2 0.54 0.83 2.46; H3 0.68 -0.87 2.96; H4 -0.27 0.27 3.99; N5 -1.20 -0.34 2.18; C6 -2.08 -1.22 2.95; H7 -2.17 -0.86 3.99; H8 -1.66 -2.24 2.95; H9 -3.07 -1.28 2.47; N10 -2.15 1.30 2.08; H11 -3.01 1.09 2.59; H12 -1.54 1.94 2.60; Ir(s) -0.99 -0.71 0.15; Ir(s) -2.36 1.65 0.12"}}, "notes": ["No barrier was sought between the gas and its adsorbed state."], "run_times": ["a search for a fragment's poses with the learned potential PET-MAD (108 atoms): 702 s on 16 vCPUs (AMD EPYC).", "a search for a step's saddles with the learned potential PET-MAD (108 atoms): 1,346 s on 16 vCPUs (AMD EPYC).", "rev-vdW-DF2 search for a saddle and its ends in our DFT code, with the learned potential PET-MAD choosing the steps (108 atoms): 986 s on 16 vCPUs (AMD EPYC).", "rev-vdW-DF2 relaxation of a slab in our DFT code (96 atoms): 58 s on 16 vCPUs (AMD EPYC).", "rev-vdW-DF2 single point on a slab in our DFT code, with a search for lower electronic states, 3 runs (96 to 108 atoms): 30 to 629 s each on 16 vCPUs (AMD EPYC).", "r²SCAN+rVV10 single point on a slab in our DFT code, with a search for lower electronic states, 2 runs (96 to 108 atoms): 206 to 280 s each on 16 vCPUs (AMD EPYC).", "optB88-vdW single point on a slab in our DFT code, with a search for lower electronic states, 2 runs (96 to 108 atoms): 52 to 103 s each on 16 vCPUs (AMD EPYC).", "RPBE single point on a slab in our DFT code, with a search for lower electronic states, 2 runs (96 to 108 atoms): 39 to 76 s each on 16 vCPUs (AMD EPYC).", "searches for saddles and their ends with a learned potential, and not DFT (108 atoms): 24 s on one shared H100.", "rev-vdW-DF2 force constants of an adsorbate by finite differences in our DFT code, 2 runs (108 atoms): 1,012 to 1,053 s each on 16 vCPUs (AMD EPYC)."]}